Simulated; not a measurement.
{"formula": "MgGaRhO4", "space_group": "Imma", "property": "Seebeck coefficient against doping and temperature", "of": {"carriers": "electrons"}, "method": {"name": "Boltzmann equation at a constant relaxation time, on HSE06's bands with spin–orbit coupling, as our own script fitted them to its levels and r²SCAN's", "program": "The DFT code and BoltzTraP2 26.3.1", "known_error": "In our only tests with gaps over 1 eV in r²SCAN, on three oxides and TiCoSb, whose gaps reach 2.2 eV, it fell short of all 14 measured coefficients, typically by a third."}, "notes": ["BoltzTraP2 interpolated the bands from 130 k-points that symmetry leaves distinct, and misses further points near the edges by about 1 meV.", "Each mass is that of one parabolic band with as many electrons and the same conductivity or Seebeck coefficient.", "The values without an axis are for grains of all orientations side by side.", "While one sign of carrier conducts, the coefficient depends on how the relaxation time changes with energy, and not on its length. The second set of values has scattering in proportion to the density of states, which in doped crystals missed measurements by more, nearly always falling short, and sometimes had the wrong sign.", "Doping only moves the Fermi level in the static crystal's bands, which is crude at 10²¹ per cm³. Phonon drag and polarons are left out, and whether the crystal can be so doped or so heated isn't calculated."], "caution": "The crystal's structure or ground state is in some doubt; see the notes after the results.", "structure": {"cell": {"a": 5.859, "b": 5.975, "c": 8.351}, "sites": [["Mg", "4c", 0.25, 0.25, 0.25], ["Ga", "4e", 0, 0.25, 0.637], ["Rh", "4a", 0, 0, 0], ["O", "8h", 0, 0.0114, 0.2457], ["O", "8i", 0.2409, 0.25, 0.0006]], "relaxed_in": "r²SCAN", "starting_structure": "a calculated one from the Alexandria database"}, "values": {"net_doping_per_cm3": [1e+18, 1e+19, 1e+20, 1e+21], "seebeck_coefficient_microvolt_per_K": {"300 K": [-412, -221, -74, -50], "600 K": [-509, -314, -145, -91], "900 K": [-589, -394, -219, -124]}, "seebeck_coefficient_with_scattering_by_density_of_states_microvolt_per_K": {"300 K": [-363, -177, -45, -8], "600 K": [-451, -256, -84, 3], "900 K": [-503, -306, -122, -7]}, "seebeck_coefficient_by_axis_microvolt_per_K": {"a": {"300 K": [-412, -220, -73, -50], "600 K": [-508, -312, -143, -91], "900 K": [-587, -391, -216, -125]}, "b": {"300 K": [-412, -220, -72, -53], "600 K": [-508, -313, -145, -94], "900 K": [-590, -395, -221, -128]}, "c": {"300 K": [-414, -223, -76, -48], "600 K": [-512, -317, -148, -88], "900 K": [-591, -395, -219, -118]}}, "conductivity_over_relaxation_time_1e18_per_ohm_m_s": {"300 K": [0.052, 0.51, 4.9, 39], "600 K": [0.049, 0.49, 4.7, 38], "900 K": [0.046, 0.46, 4.4, 36]}, "conductivity_over_relaxation_time_by_axis_1e18_per_ohm_m_s": {"a": {"300 K": [0.056, 0.55, 5.2, 40], "600 K": [0.053, 0.52, 4.9, 39], "900 K": [0.049, 0.48, 4.6, 37]}, "b": {"300 K": [0.048, 0.47, 4.4, 36], "600 K": [0.045, 0.45, 4.2, 35], "900 K": [0.042, 0.42, 4.0, 34]}, "c": {"300 K": [0.052, 0.52, 5.0, 40], "600 K": [0.05, 0.5, 4.9, 39], "900 K": [0.047, 0.47, 4.6, 37]}}, "fermi_level_above_the_conduction_band_bottom_eV": {"300 K": [-0.06, 0.01, 0.14, 0.42], "600 K": [-0.17, -0.05, 0.12, 0.4], "900 K": [-0.32, -0.14, 0.07, 0.38]}, "conductivity_mass_in_electron_masses": {"300 K": [0.55, 0.55, 0.58, 0.73], "600 K": [0.57, 0.57, 0.6, 0.75], "900 K": [0.61, 0.62, 0.64, 0.79]}, "seebeck_mass_in_electron_masses": {"300 K": [0.53, 0.53, 0.55, 1.7], "600 K": [0.57, 0.57, 0.63, 1.6], "900 K": [0.7, 0.71, 0.81, 1.6]}, "highest_power_factor_over_relaxation_time_1e10_W_per_m_K2_s": {"300 K": 9.9, "600 K": 31, "900 K": 55}, "doping_at_that_power_factor_per_cm3": {"300 K": 1e+21, "600 K": 1e+21, "900 K": 1e+21}, "seebeck_coefficient_at_that_power_factor_microvolt_per_K": {"300 K": -50, "600 K": -91, "900 K": -124}, "with_a_coefficient_of_at_least_100_microvolt_per_K": {"highest_power_factor_over_relaxation_time_1e10_W_per_m_K2_s": {"300 K": 3.0, "600 K": 27}, "doping_at_that_power_factor_per_cm3": {"300 K": 3e+19, "600 K": 7e+20}, "seebeck_coefficient_at_that_power_factor_microvolt_per_K": {"300 K": -134, "600 K": -100}}, "gap_of_these_bands_eV": 2.6}, "ground_state": {"method": "r²SCAN", "program": "dft", "energy_above_hull_meV_per_atom": 0, "magnetic_order": "none"}, "notes_on_the_results": {"notes": ["The bands are r²SCAN's, corrected by a fit to HSE06's own levels at 38 k-points. Near the edges the fit misses a point that is left out of it by about 4 meV, on average.", "The bands have a gap of 2.60 eV, against a gap of 1.07 eV in r²SCAN with spin–orbit coupling.", "Within 0.3 eV of their bottom, the conduction bands have minima at the zone-boundary point k = (0, 0, 1) (one valley). Here k is in the reciprocal axes of the conventional cell. Valleys with a barrier of under 15 meV between them count as one.", "The highest power factor is sought among the dopings of 10¹⁷ to 10²¹ per cm³ that give the coefficient the carriers' own sign, and leave the Fermi level within 0.5 eV of the gap. At 300, 600 and 900 K it is still rising at one of those limits. At 300 and 600 K its coefficient is under 100 μV/K in size, so the carriers' own conduction of heat would leave a poor thermoelectric.", "The remaining notes are on the crystal's structure and ground state.", "In our tests on compounds of Rh, Ir, Pd, Pt or Au with oxygen or a halogen, so narrow a gap in r²SCAN was typically 45 to 65% narrower than HSE06's, which may itself be too wide."]}, "run_times": {"this_property": ["r²SCAN+SOC single point with band energies, 5 runs (14 atoms, 4×4×4 k-mesh): from 8 s (bands at 6 k-points) to 18 s (bands at 58 k-points) on 16 vCPUs (AMD EPYC), summing to 65 s.", "Gaussian-process model of a hybrid's correction to the bands, 3 runs: 1 to 2 s each on 4 vCPUs (AMD EPYC), summing to 4 s.", "HSE06+SOC single point with band energies, 2 runs (14 atoms, 3×3×3 k-mesh, light settings): 52 s (bands at 12 k-points) and 63 s (bands at 18 k-points) on 16 vCPUs (AMD EPYC).", "BoltzTraP2, band interpolation and Boltzmann transport (14 atoms, 8 bands, 130 irreducible k-points): 7 s on 4 vCPUs (AMD EPYC).", "BoltzTraP2, band interpolation and search for valleys (14 atoms, 8 bands, 130 irreducible k-points): 3 s on 4 vCPUs (AMD EPYC).", "Together these used 49 vCPU-minutes."]}}